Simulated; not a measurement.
{"formula": "SrCaCu2O4", "space_group": "I4/mmm", "property": "phonon spectrum", "method": {"name": "harmonic phonons by finite displacements in r²SCAN", "program": "Our DFT code for the forces and phonopy 4.13 for the interpolation, with our own scripts for the force constants and sums", "known_error": "In our tests of r²SCAN, 11 of 136 crystals with a measured structure had an imaginary mode, and in 7 crystals whose lowest mode was at 20i to 73i cm⁻¹, VASP's lay within 9 cm⁻¹ of it."}, "notes": ["The force constants are from frozen waves at 4 distinct wavevectors, on a superlattice that is at least 10 Å across.", "The zone's boundary is listed only where a wave doubles the cell.", "The dispersion's lines are in the reciprocal axes of the conventional cell, and run from Γ up to the wave that doubles the primitive cell. A point with * is interpolated, which is least sure for the lowest branches, and can make a real mode imaginary. Without the LO–TO splitting, its longitudinal modes may be too low at ζ = 0, and any interpolated point is less sure.", "A negative frequency is an imaginary one.", "Wavevectors q are in the reciprocal axes of the conventional cell.", "The remaining notes are on the crystal's structure and ground state.", "r²SCAN can choose the wrong magnetic order, or give one to a crystal that really has none."], "caution": "Some of these results are doubtful; see the notes after them.", "structure": {"cell": {"a": 5.484, "c": 6.623}, "sites": [["Sr", "2a", 0, 0, 0], ["Ca", "2b", 0, 0, 0.5], ["Cu", "4d", 0, 0.5, 0.25], ["O", "8f", 0.25, 0.25, 0.25]], "relaxed_in": "r²SCAN", "starting_structure": "a calculated one from the Alexandria database"}, "values": {"has_imaginary_modes": true, "most_imaginary_frequency_cm-1": -91, "most_imaginary_at": "Γ", "highest_frequency_cm-1": 588, "optical_frequencies_at_gamma_cm-1": [-91, 151, 165, 166, 166, 176, 176, 211, 254, 260, 260, 263, 290, 290, 360, 360, 391, 425, 546, 553, 553], "frequencies_at_zone_boundary_cm-1": {"q = (0, 0, 1)": [95, 95, 118, 129, 146, 146, 148, 170, 170, 180, 185, 185, 270, 319, 319, 328, 372, 372, 377, 400, 494, 547, 547, 556], "q = (1/2, 1/2, 0)": [95, 98, 124, 142, 142, 144, 181, 186, 189, 204, 222, 223, 260, 268, 295, 317, 360, 369, 370, 439, 479, 497, 522, 532], "q = (1/2, 0, 1/2)": [111, 114, 131, 132, 146, 171, 171, 175, 181, 185, 231, 234, 244, 261, 270, 311, 321, 338, 412, 430, 431, 453, 577, 578]}, "dispersion_cm-1": {"(ζ, 0, 0)": {"ζ = 0": [-91, 0, 0, 0, 151, 165, 166, 166, 176, 176, 211, 254, 260, 260, 263, 290, 290, 361, 361, 391, 425, 546, 553, 553], "ζ = 1/4*": [-48, 48, 56, 115, 145, 149, 164, 176, 183, 196, 210, 252, 258, 262, 281, 282, 284, 354, 389, 391, 422, 516, 563, 569], "ζ = 1/2*": [82, 91, 114, 117, 146, 156, 171, 185, 193, 207, 213, 223, 235, 272, 275, 316, 330, 340, 408, 432, 442, 444, 578, 588], "ζ = 3/4*": [97, 111, 120, 136, 140, 159, 162, 172, 174, 179, 185, 207, 266, 292, 304, 331, 356, 365, 386, 401, 482, 509, 562, 574], "ζ = 1": [95, 95, 118, 129, 146, 146, 148, 170, 170, 180, 185, 185, 270, 319, 319, 328, 372, 372, 377, 400, 494, 547, 547, 556]}, "(ζ, ζ, 0)": {"ζ = 0": [-91, 0, 0, 0, 151, 165, 166, 166, 176, 176, 211, 254, 260, 260, 263, 290, 290, 361, 361, 391, 425, 546, 553, 553], "ζ = 1/8*": [-70, 34, 53, 79, 150, 150, 167, 168, 184, 189, 210, 258, 261, 262, 269, 274, 294, 361, 373, 389, 423, 546, 550, 555], "ζ = 1/4*": [51, 69, 95, 132, 143, 147, 165, 172, 189, 206, 221, 238, 247, 267, 278, 290, 307, 360, 399, 401, 416, 527, 542, 566], "ζ = 3/8*": [84, 104, 111, 136, 142, 146, 177, 191, 201, 203, 203, 232, 249, 268, 292, 310, 334, 360, 399, 428, 437, 507, 535, 552], "ζ = 1/2": [95, 98, 124, 142, 142, 144, 181, 186, 189, 204, 222, 223, 260, 268, 295, 317, 360, 369, 370, 439, 479, 497, 522, 532]}, "(0, 0, ζ)": {"ζ = 0": [-91, 0, 0, 0, 151, 165, 166, 166, 176, 176, 211, 254, 260, 260, 263, 290, 290, 361, 361, 391, 425, 546, 553, 553], "ζ = 1/4*": [-42, 37, 37, 70, 163, 163, 167, 167, 172, 172, 208, 250, 250, 267, 282, 298, 298, 363, 363, 388, 437, 544, 549, 549], "ζ = 1/2*": [72, 72, 102, 108, 151, 151, 166, 166, 172, 181, 210, 229, 229, 296, 310, 310, 329, 368, 368, 386, 463, 545, 545, 545], "ζ = 3/4*": [94, 94, 117, 138, 142, 142, 148, 166, 166, 178, 202, 202, 252, 317, 317, 320, 366, 371, 371, 394, 485, 545, 545, 551], "ζ = 1": [95, 95, 118, 129, 146, 146, 148, 170, 170, 180, 185, 185, 270, 319, 319, 328, 372, 372, 377, 400, 494, 547, 547, 556]}}, "density_of_states": {"bin_width_cm-1": 40, "percent_of_modes": [0, 1, 8, 14, 17, 9, 10, 7, 6, 6, 5, 4, 2, 5, 4], "percent_imaginary": 0.2}, "mean_frequency_cm-1": null, "zero_point_energy_meV_per_atom": null, "vibrational_entropy_J_per_K_mol_atoms": null, "isochoric_heat_capacity_J_per_K_mol_atoms": null}, "ground_state": {"method": "r²SCAN", "program": "our DFT code", "energy_above_hull_meV_per_atom": 26, "magnetic_order": "antiferromagnetic"}, "notes_on_the_results": {"notes": ["With so small a gap the electrons are smeared by 0.15 eV, as a metal's are, which can put some of them across it.", "The band gap in r²SCAN is too small for Born charges, so the LO–TO splitting is left out near Γ, and the top of each band of modes may be too low. So may the highest frequency, and any gap between the bands may be too wide or not be real.", "There are imaginary modes at 1 of the 4 wavevectors that were calculated. The lowest calculated mode is 91i cm⁻¹ at Γ. It has 100% of its kinetic energy on O. O moves furthest. So the crystal would distort at 0 K, unless zero-point motion prevents it. Heat can make such a structure stable, which harmonic phonons can't show.", "The sums over the modes don't count as values, since they need every mode to be real. With every imaginary mode, which is 0.2% of all, taken as a real one of the same size, the sums over the zone give a mean frequency of 274 cm⁻¹, a zero-point energy of 51.0 meV per atom, and at 298 K an entropy of 23.5 and a heat capacity of 21.2 J/(K·mol of atoms).", "The forces are those of its calculated antiferromagnetic order at 0 K.", "The remaining notes are on the crystal's structure and ground state.", "Without a U, the gap in r²SCAN of a compound with moments on an open d shell can be several times too narrow."]}, "run_times": {"this_property": ["Our DFT code, r²SCAN single point (8 atoms, 10×10×10 k-mesh, spin-polarised): 60 s on 4 vCPUs (AMD EPYC).", "Our DFT code, r²SCAN single point, 25 runs (spin-polarised): from 31 s (8 atoms, 10×10×10 k-mesh) to 82 s (16 atoms, 500 k-points) on 16 vCPUs (AMD EPYC), summing to 24 min.", "phonopy, phonon spectrum and thermal properties from given force constants (8 atoms): 2 s on 4 vCPUs (AMD EPYC).", "phonopy, phonon density of states from given force constants (8 atoms): 2 s on 4 vCPUs (AMD EPYC).", "phonopy, phonon dispersion from given force constants (8 atoms): 2 s on 4 vCPUs (AMD EPYC).", "Together these used 6.5 vCPU-hours."]}}